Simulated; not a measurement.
{"formula": "Tl2AcNp3O12", "space_group": "C2/m", "property": "Bader charges", "method": {"name": "r²SCAN+U (U = 1 eV on Np), with Bader's analysis of the density", "program": "our DFT code", "known_error": "In our tests on over 100 crystals, our DFT code's and VASP's mean charges of an element differed by 0.01 e in the median, and by about 0.3 e at most, in perchlorates, where our DFT code's match a calculation with all the electrons."}, "notes": ["Sites are numbered by element in the order of the structure's list, and are given only where an element's atoms differ by 0.05 e or more.", "A Bader charge is not an oxidation state: in a salt it's usually smaller, and in an alloy it also counts how the atoms share the space.", "Our own script averages the atoms' charges, and gives any maximum of the density on a bond between two like atoms of a non-metal or metalloid to those atoms.", "The values leave out spin–orbit coupling.", "The remaining notes are on the crystal's structure and ground state.", "The ground state's moments on neptunium are the spins alone, without the orbital moments that spin–orbit coupling brings. The real moments on neptunium, and their order, may be quite different, or they may vanish.", "With spin–orbit coupling a gap in r²SCAN+U is usually too narrow, so it needn't be nearer the real one than the gap without.", "r²SCAN+U can choose the wrong magnetic order, or give one to a crystal that really has none.", "With a U, an order of the f orbitals can distort a crystal far more than it really does."], "structure": {"cell": {"a": 11.881, "b": 8.145, "c": 7.225, "beta": 115.99}, "sites": [["Tl", "4i", 0.3938, 0, 0.6293], ["Ac", "2a", 0, 0, 0], ["Np", "2c", 0, 0, 0.5], ["Np", "4e", 0.25, 0.25, 0], ["O", "4i", 0.1385, 0, 0.4452], ["O", "4i", 0.2503, 0, 0.0935], ["O", "8j", 0.0733, 0.1714, 0.7404], ["O", "8j", 0.1473, 0.2866, 0.131]], "relaxed_in": "r²SCAN+U (U = 1 eV on Np)", "starting_structure": "a calculated one from the Alexandria database"}, "values": {"mean_charges_e": {"Tl": 0.84, "Ac": 2.36, "Np": 2.88, "O": -1.06}, "charges_of_unlike_sites_e": {"Np1": 2.96, "Np2": 2.84, "O1": -0.94, "O2": -1.15, "O3": -1.12, "O4": -1.0}, "mean_basin_volumes_Å3": {"Tl": 32.4, "Ac": 20.6, "Np": 14.1, "O": 15.5}}, "ground_state": {"method": "r²SCAN+U", "program": "our DFT code", "energy_above_hull_meV_per_atom": 52, "magnetic_order": "antiferromagnetic"}, "notes_on_the_results": {"notes": ["The remaining notes are on the crystal's structure and ground state.", "The crystal's relaxation began in space group R-3m with 18 atoms in the primitive cell, and didn't keep that symmetry."]}, "run_times": {"this_property": ["Our DFT code, r²SCAN+U single point with Bader charges (18 atoms, 5×5×5 k-mesh, spin-polarised): 95 s on 16 vCPUs (Intel Xeon)."]}}